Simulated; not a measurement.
{"formula": "CoGeOS", "space_group": "P2_1/m", "property": "magnetic ground state among collinear orders", "method": {"name": "r²SCAN+rVV10", "program": "dft", "known_error": "On insulators without a U in our tests, it told rightly whether a magnet has a net moment or is an antiferromagnet in 124 of 135, missed measured ordered moments by 0.4 μB on average, and gave an order to 9 of 22 that really have none. Its competing phases and elements may have used one too. Put on one zero, their energies agreed within 0.13 meV per atom in nine of ten, but about one magnetic run in fifty ended in another state."}, "notes": ["The moments are spins alone, and a site's is that within a sphere whose radius is about 0.4 of its atom's shortest bond.", "Without a U, the gap in r²SCAN+rVV10 of a compound with moments on an open d shell can be several times too narrow."], "caution": "Some of these results are doubtful; see the notes after them.", "structure": {"cell": {"a": 3.462, "b": 3.342, "c": 11.817, "beta": 92.03}, "sites": [["Co", "2e", 0.2149, 0.25, 0.0698], ["Ge", "2e", 0.7612, 0.25, 0.5921], ["O", "2e", 0.2504, 0.25, 0.5035], ["S", "2e", 0.2606, 0.25, 0.8815]], "relaxed_in": "r²SCAN+rVV10", "starting_structure": "a calculated one from the Open Quantum Materials Database"}, "values": {"magnetic_order": "antiferromagnetic", "kind_of_order_is_decided_in_this_method": true, "net_moment_μB_per_formula_unit": 0.0, "site_moments_μB": {"Co": [2.17, -2.17], "S": [0.11, -0.11]}, "list_of_orders": [{"order": "the ground state's order (spins opposed in none of the Co–Co pairs at 2.75 Å, all at 3.10 Å, all at 4.81 Å and none at 10.42 Å)", "energy_meV_per_magnetic_atom": -250}, {"order": "spins opposed in none of the Co–Co pairs at 2.75 Å, all at 3.10 Å, all at 4.81 Å and all at 10.42 Å", "energy_meV_per_magnetic_atom": -250}, {"order": "spins opposed in all of the Co–Co pairs at 2.75 Å, none at 3.10 Å, all at 4.81 Å and none at 10.42 Å", "energy_meV_per_magnetic_atom": -153}, {"order": "spins opposed in all of the Co–Co pairs at 2.75 Å, all at 3.10 Å, none at 4.81 Å and all at 10.42 Å", "energy_meV_per_magnetic_atom": -108}, {"order": "parallel spins", "energy_meV_per_magnetic_atom": 0}]}, "ground_state": {"method": "r²SCAN+rVV10", "program": "dft", "energy_above_hull_meV_per_atom": 370}, "notes_on_the_results": {"notes": ["By their coarse meshes of k-points, the list's energies can be several meV off.", "In a separate calculation of its elastic constants at 0 K, a strain lowered the structure's energy, so it came out mechanically unstable. These values are for it undistorted.", "The crystal's relaxation began in space group P4/nmm with 8 atoms in the primitive cell, and didn't keep that symmetry.", "Spins are parallel out to 2.75 Å, and opposed in all of the Co–Co pairs at 3.10 Å and in none at 3.34 Å. The spins form (101) layers 1.4 to 1.9 Å apart, two up and two down. In the usual tetragonal axes of the undistorted crystal, they are (102) layers. The pairs that S bridges at over 140° are Co–S–Co at 4.81 Å (153°), all opposed.", "This is the lowest state found from 28 collinear starts. The list's distances and energies, per Co, are from rougher runs with fewer k-points, on one structure close to the final one. With the two compared states relaxed and with the full k-points, this state lies 299 meV per Co below parallel spins. The list leaves out further states, from −65 up. In the list, the states at −108 and 0 are metals.", "A start with parallel spins that is relaxed from this order's structure ends 220 meV per Co above it. So the larger difference holds a change of structure, and isn't only a coupling of the spins."]}}